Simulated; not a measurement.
{"formula": "Ag2Au8Sb", "space_group": "P4/mmm", "property": "electric field gradients and quadrupole couplings", "method": {"name": "r²SCAN", "program": "dft", "known_error": "These runs use's own PAW data, which differ from the ground state's."}, "notes": ["The gradients are for atoms at rest. Vzz is the tensor's principal value of largest size. A coupling is the size of eQVzz/h, for the isotope's tabulated quadrupole moment Q (Stone, IAEA, INDC(NDS)-0833, 2021). A site's number counts its element's sites in the structure's order.", "Spin–orbit coupling is left out, which can move the gradients at and beside Au and Sb. In our tests it moved some heavy elements' by next to nothing, and Bi's in Bi₂Se₃ by over half."], "caution": "Some of these results are doubtful; see the notes after them.", "values": {"sites": {"Ag": {"Vzz_1e21_V_per_m2": 0.38, "asymmetry": 0.0}, "Au1": {"Vzz_1e21_V_per_m2": -5.35, "asymmetry": 0.22, "Vzz_axis": "at right angles to c", "isotope": "197Au", "quadrupole_coupling_size_MHz": 70.8, "highest_NQR_line_MHz": 35.7}, "Au2": {"Vzz_1e21_V_per_m2": -4.98, "asymmetry": 0.0, "Vzz_axis": "along c", "isotope": "197Au", "quadrupole_coupling_size_MHz": 65.9, "highest_NQR_line_MHz": 33.0}, "Au3": {"Vzz_1e21_V_per_m2": -5.41, "asymmetry": 0.73, "Vzz_axis": "at right angles to c", "isotope": "197Au", "quadrupole_coupling_size_MHz": 71.5, "highest_NQR_line_MHz": 38.8}, "Sb": {"Vzz_1e21_V_per_m2": 3.34, "asymmetry": 0.0, "isotope": "121Sb", "quadrupole_coupling_size_MHz": 43.8, "highest_NQR_line_MHz": 13.1}}}, "structure": {"cell": {"a": 4.087, "c": 12.428}, "sites": [["Ag", "2g", 0, 0, 0.3319], ["Au", "2e", 0, 0.5, 0.5], ["Au", "2h", 0.5, 0.5, 0.3329], ["Au", "4i", 0, 0.5, 0.1631], ["Sb", "1a", 0, 0, 0]], "relaxed_in": "r²SCAN", "starting_structure": "a calculated one from the Alexandria database"}, "ground_state": {"method": "r²SCAN", "program": "dft", "energy_above_hull_meV_per_atom": 50, "magnetic_order": "none"}, "notes_on_the_results": {"notes": ["At Au1, a coarser mesh of k-points changes the gradient by 10%.", "At Au3, a coarser mesh of k-points changes the gradient by 7%.", "By Löwdin's projections in the DFT code, Au1's d orbitals hold 9.78 electrons, and dxy + dx²−y² − (dxz + dyz)/2 − dz² is +0.01, with z along the axis of Vzz; Au2's d orbitals hold 9.79 electrons, and dxy + dx²−y² − (dxz + dyz)/2 − dz² is +0.01, with z along the axis of Vzz; Au3's d orbitals hold 9.74 electrons, and dxy + dx²−y² − (dxz + dyz)/2 − dz² is −0.04, with z along the axis of Vzz. These counts move charge from anions to cations, so they compare only between sites with like neighbours, and to about 0.03 electron. A positive imbalance makes Vzz more positive, but uneven p orbitals, which aren't counted, often outweigh it.", "The gradient at Au1, Au2 and Au3 is less sure than the known error says. Those of linear gold(I) were 11 to 38% too small, and those of square-planar gold(III) up to 1.9 mm/s off, most of all where the measured one is near zero.", "At Ag and Sb, a coarser mesh of k-points may change the gradient by up to a quarter, or by 0.04 × 10²¹ V/m² where it is small."]}, "run_times": {"this_property": ["r²SCAN single point with electric field gradients (11 atoms, 968 k-points): 63 s on 4 vCPUs (Intel Xeon).", "r²SCAN single point with electric field gradients on a coarser k-mesh as a check (11 atoms, 432 k-points): 37 s on 4 vCPUs (Intel Xeon).", "r²SCAN single point (11 atoms, 432 k-points): 25 s on 4 vCPUs (AMD EPYC).", "Together these used 8.3 vCPU-minutes."]}}